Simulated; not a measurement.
{"formula": "YbAs", "space_group": "Fm-3m", "property": "relaxed structure and ground state", "method": {"name": "revPBE+D3", "program": "dft", "in_general": "The crystal is relaxed with density functional theory in a plane-wave PAW code, using revPBE+D3, with spin. That is revPBE, a GGA functional, with the D3(BJ) correction for dispersion forces. DFT starts from a learned potential's guess (PET-MAD or PET-OMat) where that lies near the starting structure, and from the starting structure too where the guess goes far. A few collinear magnetic orders are tried wherever a moment survives, and the relaxation keeps the starting symmetry unless such an order lowers it. All this is at 0 K, for perfectly ordered crystals, without zero-point energy, spin–orbit coupling or a Hubbard U."}, "notes": ["Yb's 4f electrons are in the valence. Functionals often place such levels poorly, and we haven't tested revPBE+D3 on them."], "values": {"volume_Å3_per_atom": 22.96, "density_g_per_cm3": 8.97, "formation_energy_eV_per_atom": -1.187, "band_gap_eV": 0.0, "magnetic_order": "none"}, "structure": {"cell": {"a": 5.684}, "sites": [["Yb", "4a", 0, 0, 0], ["As", "4b", 0.5, 0.5, 0.5]], "relaxed_in": "revPBE+D3", "starting_structure": "a measured one from the Crystallography Open Database", "before_relaxation": {"space_group": "Fm-3m", "cell": {"a": 5.698}, "sites": [["Yb", "4a", 0, 0, 0], ["As", "4b", 0.5, 0.5, 0.5]]}}, "measured": ["Measured at an unlisted temperature: a = 5.698 Å (Wyckoff, Crystal Structures, volume 1, 1963; COD 9008770). The relaxed volume is 0.7% smaller."], "notes_on_the_results": {"notes": ["Relaxed YbAs: space group Fm-3m, 2 atoms in the primitive cell, 22.96 Å³ per atom, 8.97 g/cm³", "Neighbours: Yb has 6 As at 2.84 Å [YbAs₆ octahedron]. As has 6 Yb at 2.84 Å.", "Formation energy: −1.187 eV per atom, from fcc Yb (space group Fm-3m) and grey As (space group R-3m).", "Magnetism: no moments. No lower state came from starting with parallel or opposed spins.", "Band gap (revPBE+D3): none, so it is a metal. The density of states at the Fermi level, averaged over about 0.1 eV, is 1.51 per eV per atom."]}, "run_times": {"this_calculation": ["revPBE+D3 single point, 8 runs: from 1 s (2 atoms, 11×11×11 k-mesh, light settings) to 25 s (4 atoms, 864 k-points, spin-polarised, light settings) on 4 vCPUs (AMD EPYC), summing to 63 s.", "revPBE+D3 relaxation, 2 runs (2 atoms): 6 s (12×12×12 k-mesh, 5 steps) and 9 s (17×17×17 k-mesh, 4 steps) on 4 vCPUs (AMD EPYC).", "revPBE+D3 single point with band energies (2 atoms, 1,024 k-points, bands at 145 k-points): 2 s on 4 vCPUs (AMD EPYC).", "s-dftd3, D3 dispersion energies at several volumes (2 atoms): 2 s on 4 vCPUs (AMD EPYC).", "Together these used 5.5 vCPU-minutes."]}}